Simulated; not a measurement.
{"formula": "Cs2RbInP2", "space_group": "Ibam", "property": "point defect", "of": {"defect": "In vacancy"}, "method": {"name": "HSE06 supercell at one k-point, with the atoms held where r²SCAN+rVV10 left them after a search in PBEsol, and corrected for its size", "program": "VASP 6.6.1, with our DFT code for the band gap and the permittivities, and pydefect 0.10.1 for the correction"}, "notes": ["Charges from +3 to −3 were calculated, in a supercell of 48 atoms whose images lie 10.4 Å apart. There, at one mean-value k-point, away from Γ, VASP relaxed 41 defect structures with PBEsol, and then, with r²SCAN+rVV10, the best at each charge that the defect held. A relaxation stops, often at its first step in the second functional, once it is predicted to gain under 4 meV more in the first or 8 meV in the second, and that gain is counted. One that runs out of steps may have up to 50 meV left. The size correction (after Kumagai and Oba) uses a static permittivity of 9.5 to 14.1 by axis.", "VASP then ran HSE06 on six of the defect's structures and on the perfect cell, with the atoms held. Those are the states that were stable in r²SCAN or might become so, and the hybrid hasn't tested any other charge. The valence-band top is the perfect cell's highest level, moved by r²SCAN's step from its k-point to the true top, and the gap of 1.6 eV is HSE06's by our DFT code.", "The remaining notes are on the crystal's structure and ground state.", "The gap in r²SCAN+rVV10 is typically 20 to 30% too narrow, by our tests."], "caution": "Some of these results are doubtful; see the notes after them.", "values": {"host_band_gap_eV": 1.55, "stable_charges": null, "transition_levels": [{"charges": "+3/+2", "above_valence_band_eV": 0.19, "below_conduction_band_eV": 1.37}, {"charges": "+2/+1", "above_valence_band_eV": 0.57, "below_conduction_band_eV": 0.99}, {"charges": "+1/-3", "above_valence_band_eV": null, "below_conduction_band_eV": null}]}, "structure": {"cell": {"a": 7.793, "b": 15.658, "c": 6.931}, "sites": [["Cs", "8j", 0.2345, 0.3218, 0], ["Rb", "4a", 0, 0, 0.25], ["In", "4b", 0.5, 0, 0.25], ["P", "8j", 0.1808, 0.5909, 0]], "relaxed_in": "r²SCAN+rVV10", "starting_structure": "a calculated one from the Alexandria database"}, "ground_state": {"method": "r²SCAN+rVV10", "program": "our DFT code", "energy_above_hull_meV_per_atom": 0, "magnetic_order": "none"}, "notes_on_the_results": {"notes": ["As the Fermi level rises through the gap, the defect's charge seems to go from +3 to +2, then +1, then −3. (+3/+2) lies 0.19 eV above the valence-band top and 1.37 eV below the conduction-band bottom. (+2/+1) lies 0.57 eV above the valence-band top and 0.99 eV below the conduction-band bottom. (+1/−3) isn't settled: at a charge of 0, the search for a trapped electron found only one that has at most a quarter of its orbital on any one atom, and whose depth this method can't give. The charge of −3 may not be stable at all, since the state at a charge of 0 may lie lower.", "Counting from the valence-band top, the study from r²SCAN+rVV10's energies, in the same gap, has (+3/+2) at 0.12 eV; (+2/+1) at 0.56 eV; (+1/−2) unsettled at 1.22 eV; (−2/−3) at 1.41 eV.", "At a charge of −3, its 4 nearest P (at first 2.65 Å away) move about 0.4 Å outwards. At a charge of +1, one P atom nearby moves 2.7 Å, into the empty site, and then has 3 P at 2.22 to 2.27 Å. At a charge of +2, with one unpaired electron and 47% of the atoms' spin on one In and one P, one P atom nearby moves 2.7 Å, into the empty site, and then has 3 P at 2.24 to 2.27 Å. At a charge of +3, one P atom nearby moves 2.6 Å, into the empty site, and then has 3 P at 2.25 Å.", "At a charge of −1 or above, the vacancy's holes can bond the anions around it in many ways. So further starting structures brought those anions together, or moved one towards the empty site. The most promising new structures, if any, were also relaxed in r²SCAN+rVV10, and count where it finds them clearly lower. A still lower one isn't ruled out. That near the valence-band top, and at so high a charge, (+3/+2) may not lie in the gap at all, given the error of the correction for the cell's size.", "These further numbers aren't settled. By HSE06's own states, at +3, +2, +1, −1, −2 and −3, (+1/−3) lies 0.22 eV below the conduction-band bottom.", "At a charge of +1, +2 and +3 it has in effect become P on In's site beside a vacancy of P. No barrier to that change was calculated, so a plain vacancy may persist, with other levels. Only the nearest neighbours are listed, so longer bonds may be left out.", "The study in r²SCAN has these doubts, which the hybrid hasn't tested. With the Fermi level at the conduction-band bottom, Rb on In's site and a distant vacancy of Rb together cost 0.7 eV less, so there this vacancy may turn into such a pair."], "on_the_method": {"known_error": "This sort of defect wasn't checked systematically, but donors' levels deeper than 0.1 eV were 0.3 eV from measured ones on average, and anion vacancies' 0.5 eV."}}, "run_times": {"this_property": ["Our DFT code, r²SCAN single point, 2 runs (12 atoms): 11 s (24 k-points) and 16 s (96 k-points) on 4 vCPUs (Intel Xeon).", "Our DFT code, r²SCAN single point with band energies, 3 runs (12 atoms): from 14 s (48 k-points, bands at 4 k-points) to 22 s (24 k-points, bands at 30 k-points) on 4 vCPUs (Intel Xeon), summing to 52 s.", "Our DFT code, HSE06 single point with band energies (12 atoms, 32 k-points, bands at 2 k-points): 1.7 min on 16 vCPUs (AMD EPYC).", "Our DFT code, r²SCAN DFPT Γ-point phonons, permittivity and Born charges with their ground state (12 atoms, 48 k-points, further k-points of its own for the field's response): 43 s on 16 vCPUs (AMD EPYC).", "pydefect, finite-size charge corrections, 64 runs: 2 to 5 s each on 4 vCPUs, summing to 3.1 min.", "Its runs, timed or not, include those on the perfect crystal, and the semilocal search for the defect's structures."]}}